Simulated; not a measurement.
{"formula": "MgIn6WO12", "space_group": "P-1", "property": "orbital make-up of the electronic states", "method": {"name": "r²SCAN+U (U = 3 eV on W), with Löwdin's projections of the states", "program": "our DFT code", "known_error": "In our tests on eleven compounds of Cr to Ni, VASP's U, which acts on other orbitals than our DFT code's, gave the d states 1 to 9 points more of the valence edge, in one made the lowest empty state another band's, and moved the d states' centre up by up to 0.4 eV and the anion's p down by up to 0.6 in the five where those were compared, while another choice of orbitals often changes a share by 10 to 60% of itself."}, "notes": ["Our DFT code projects the states on free atoms' orbitals, made orthogonal by Löwdin's method, and our own script averages over energy, so counts and shares are approximate.", "A shell's centre is the mean energy of the middle 80% of its filled states, over all its element's atoms, and its marks are the means around their 10% and 90% points. Its count includes its share of the bonds, so a formally empty shell has one too.", "What a shell has below the lowest energy that is counted, as in the 2s bands of N, O and F, is left out, so its count can be short.", "Energies are from the valence-band top, and states are counted down to −12 eV, or −17 for In 5s. A shell may have gaps between its marks, so its centre is a mean and needn't be a level. Weight in a distant band can pull a mark far out, and the centre too.", "The U lowers the filled states of the shell that it acts on and raises the empty ones, so these figures depend on its size.", "The shares of the highest filled and the lowest empty state are means over any states that are degenerate with them. Those within 0.3 eV can differ, since a flatter band nearby can outweigh that state.", "The rest of the states lies in shells that aren't named, such as most elements' outer s, or in no orbital, as between the atoms. At the lowest empty state it is so large that the named shells are a poor description. Most metals' empty p shells aren't projected on, so their neighbours' counts and shares take in part of that weight.", "These states are calculated without spin–orbit coupling, which would split In 5p and W 5d.", "The remaining notes are on the crystal's structure and ground state.", "The crystal's structure is within 0.1 Å of space group R-3.", "The gap in r²SCAN+U may be too narrow, but a U on Mo or W can also open a gap in a crystal that is really a metal.", "The magnetic orders were compared without spin–orbit coupling, which is strong on W, and can change which is lowest.", "r²SCAN+U can choose the wrong magnetic order, or give one to a crystal that really has none.", "With a U, an order of the d orbitals can distort a crystal far more than it really does."], "caution": "The crystal's structure or ground state is in some doubt; see the notes after the results.", "values": {"filled_shells": {"In 5s": {"electrons_per_atom": 0.6, "centre_eV": -6.25, "lower_mark_eV": -7.1, "upper_mark_eV": -3.9}, "In 5p": {"electrons_per_atom": 0.7, "centre_eV": -4.54, "lower_mark_eV": -6.1, "upper_mark_eV": -2.8}, "W 5d": {"electrons_per_atom": 3.5, "centre_eV": -3.61, "lower_mark_eV": -6.9, "upper_mark_eV": -0.1}, "O 2p": {"electrons_per_atom": 5.0, "centre_eV": -3.71, "lower_mark_eV": -6.2, "upper_mark_eV": -2.1}}, "shares_within_0.3_eV_of_the_valence_band_top_percent": {"W 5d": 56, "O 2p": 34, "In 5s": 4, "In 5p": 3, "the rest": 2}, "shares_within_0.3_eV_of_the_conduction_band_bottom_percent": {"In 5s": 46, "O 2p": 11, "In 5p": 4, "W 5d": 2, "the rest": 37}, "shares_of_the_highest_filled_state_percent": {"W 5d": 57, "O 2p": 34, "In 5p": 4, "In 5s": 3, "the rest": 2}, "shares_of_the_lowest_empty_state_percent": {"In 5s": 50, "O 2p": 6, "W 5d": 3, "the rest": 40}}, "structure": {"cell": {"a": 6.303, "b": 6.316, "c": 6.351, "alpha": 92.33, "beta": 91.85, "gamma": 91.74}, "sites": [["Mg", "1a", 0, 0, 0], ["In", "2i", 0.0569, 0.7613, 0.574], ["In", "2i", 0.2414, 0.4252, 0.9444], ["In", "2i", 0.4253, 0.9418, 0.2377], ["W", "1h", 0.5, 0.5, 0.5], ["O", "2i", 0.0433, 0.6879, 0.8964], ["O", "2i", 0.0967, 0.9524, 0.3101], ["O", "2i", 0.1993, 0.4241, 0.5811], ["O", "2i", 0.3079, 0.0959, 0.9568], ["O", "2i", 0.424, 0.8046, 0.5679], ["O", "2i", 0.4302, 0.5866, 0.1918]], "relaxed_in": "r²SCAN+U (U = 3 eV on W)", "starting_structure": "a calculated one from the Materials Project"}, "ground_state": {"method": "r²SCAN+U", "program": "our DFT code", "energy_above_hull_meV_per_atom": 57, "magnetic_order": "antiferromagnetic"}, "notes_on_the_results": {"notes": ["The remaining notes are on the crystal's structure and ground state.", "The crystal's relaxation began in space group R-3 with 20 atoms in the primitive cell, and didn't keep that symmetry.", "Learned potentials relaxed some other structures of this formula and put them higher, and DFT didn't calculate them, so one may still be lower.", "The lowest calculated mixture of competing phases rests on the fitted energy of W, with which that metal's compounds are usually off by 0.1 eV for each of its atoms, and seldom by over 0.3. Alloys and other metal-rich compounds of W are left out in r²SCAN+U, and one of them might lower the mixture.", "The electrons with a U may settle in several states, and this is the lowest that a search found in this cell."]}, "run_times": {"this_property": ["Our DFT code, r²SCAN+U single point with density of states (40 atoms, 80 k-points, 378-point k-mesh for the density of states, spin-polarised): 5.3 min on 16 vCPUs (AMD EPYC)."]}}